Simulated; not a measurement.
{"property": "hyperfine couplings of a paramagnetic defect, as ESR and ENDOR would see them", "host": "wurtzite GaN", "formula": "GaN", "defect": "F on a site of N next to Mg on a site of Ga", "symbol": "F_N–Mg_Ga", "charge": 0, "spin_S": "1/2", "method": "Every coupling is calculated by DFT, and not measured, in the plane-wave PAW program VASP 6.6.1 (a patched build), with the tensors as in Szász, Hornos, Marsman and Gali (Phys. Rev. B 88, 075202). Each is under its method's name: the screened hybrid HSE06; DD-PBE0, an unscreened hybrid with a share of 1/ε∞ = 0.184 of exact exchange (with ε∞ from r²SCAN in our DFT code); the meta-GGA r²SCAN; or the GGA PBEsol. With less exact exchange a trapped carrier tends to spread further. The cell has 156 sites, on r²SCAN's lattice from our DFT code, with one mean-value k-point, a cutoff of 405 eV and the PAW files F, Ga_d_GW, Mg_pv and N. The starting structure and the spin came from an earlier search over sites, shapes and spins, in r²SCAN and HSE06 in our DFT code. HSE06 relaxed it at that spin, aiming at forces under 0.05 eV/Å. Each method was then made self-consistent at that one structure and spin, from HSE06's orbitals. To show the one k-point's error, which is probably smaller in the hybrids, PBEsol was also run on a 2×2×2 Monkhorst–Pack mesh. The contact term includes VASP's perturbative term for the core's polarisation at F and N, which VASP finds with a GGA's potential in every method. It leaves out the frozen core's polarisation at Ga and Mg. The calculation is scalar-relativistic, with no spin–orbit coupling, and so has no g shift and no orbital term. It has no vibrations either. Nuclear spins, moments and abundances are from EasySpin's table, after Stone (IAEA INDC(NDS)-0658 and 0650).", "lab_check": "For nuclei other than transition-metal guests' own, the method passed its check against 73 measured couplings of 45 centres: HSE06's median error in a coupling's size was 7%, with 65 within 30%. DD-PBE0's was 7%, r²SCAN's 10% and PBEsol's 19%. HSE06's median error in 16 measured quadrupole couplings' sizes was 8%, and 58 of 71 centres had the point group of their source's model. Signs weren't checked, and many of the measured values were read from abstracts or from others' tables. Another 8 measured centres have no finished calculation.", "known_error": "In tests in HSE06 on a few centres, the largest coupling of the atom with the most spin changed by up to 7% in a cell twice as large (5 centres, in SiC, AlN, Si₃N₄ and HfO₂), by up to 3% with a higher cutoff and finer grids (9 centres), and by under 1% when relaxed further (10). In the first two of those tests, weaker couplings changed by up to 11% and 6%. All of those were at the Γ point. For five more centres in smaller cells of InGaZnO₄, In₂O₃ and ZnO, three of them at a mean-value point, the higher cutoff and finer grids changed none by over 4%. In narrower gaps the spin reaches further, and the errors are larger: for Se⁺ in Si, in PBEsol, 512 sites on a mesh changed the nearest Si's coupling by about 20%, and a weaker one by over a factor of two. Each PAW file was tested on a few small radicals or free ions, against all-electron X2C in PySCF in the same functional, with the coupling's operator by our own code. Each isotope below has VASP's error in a for the worst test with s-like spin, and for the worst with pure p or d spin, whose a comes from polarisation alone, where there was such a test. Those errors are percentages of the all-electron HSE06 value, and a positive one lies on the side away from zero. With p or d spin, much of r²SCAN's and PBEsol's difference from HSE06 in a is this error in the core's treatment, so b and the atoms' spins compare the functionals more fairly. The field gradients weren't tested in that way. Quadrupole couplings of B, Zn, Ga, Ge and In may be somewhat off. Searching 61 defects again, with three times the random moves, found a lower state at 7 of their 183 stable charges (4%).", "definitions": "Couplings are for H = S·A·I, with the state's whole spin S, and include the sign of the isotope's magnetic moment. The isotropic part a is the contact term. The axial part b is half of the dipolar principal value of largest size, so an axial tensor has a + 2b along its axis and a − b across it. At g = 2, 28.0 MHz splits a line by 1 mT. Vzz is the electric field gradient's principal value of largest size, and η is |Vxx − Vyy|/|Vzz|. In the methods other than HSE06, b and Vzz are from the principal values whose axes lie nearest to HSE06's. An atom's spin is the net spin, in electrons, of all the space that is nearer to it than to any other atom, so a vacancy's is shared among its neighbours. The parts by angular momentum are those within its PAW sphere, which misses much of a diffuse orbital and can take in some of a neighbour's. Places are in Å from the defect's middle. They and the axes are in the Cartesian frame of the primitive cell below. A small v is a vacancy.", "notes": ["In the search this charge was never the lowest, at any Fermi level in the gap, so it would be seen only out of equilibrium, as after light or irradiation."], "structure_in_HSE06": {"in_words": "One F lies 0.66 Å from a 4-fold site of N, with 1 Mg at 1.99 Å and 2 Ga at 2.02 to 2.03 Å. One Mg lies on a 4-fold site of Ga, with 1 F at 1.99 Å and 3 N at 2.01 to 2.02 Å. Those two atoms are 1.99 Å apart.", "atoms_as_element_x_y_z_spin": ["F 0.86 -0.19 -0.47 0.13", "Mg -0.86 0.19 0.47 0.03", "N -2.45 -0.82 -0.21 0.01", "N -0.80 2.09 -0.20 0.00", "Ga 0.79 -0.74 -2.41 0.01", "N -0.78 0.14 2.49 0.01", "Ga 2.56 0.27 0.53 0.03", "Ga 0.79 -2.69 0.53 0.40"]}, "spin_on_all_atoms_by_element": {"HSE06": {"F": 0.13, "Ga": 0.5, "Mg": 0.03, "N": 0.34}, "DD-PBE0": {"F": 0.13, "Ga": 0.5, "Mg": 0.03, "N": 0.35}, "r²SCAN": {"F": 0.12, "Ga": 0.49, "Mg": 0.03, "N": 0.36}, "PBEsol": {"F": 0.12, "Ga": 0.47, "Mg": 0.03, "N": 0.38}, "PBEsol on the mesh": {"F": 0.12, "Ga": 0.47, "Mg": 0.03, "N": 0.38}}, "isotopes": {"¹⁹F": {"I": "1/2", "γ/2π_MHz/T": 40.078, "natural_abundance_percent": 100.0, "tests_on_radicals": {"with s-like spin": {"all_electron_a_in_HSE06_MHz": 999, "VASP's_error_percent": {"HSE06": -1, "r²SCAN": 7, "PBEsol": 0}}, "with pure p spin": {"all_electron_a_in_HSE06_MHz": 153, "VASP's_error_percent": {"HSE06": 32, "r²SCAN": 205, "PBEsol": 59}}, "VASP's_error_in_b_in_HSE06_percent": 1}}, "²⁵Mg": {"I": "5/2", "γ/2π_MHz/T": -2.608, "Q_barn": 0.199, "natural_abundance_percent": 10.0, "tests_on_radicals": {"with s-like spin": {"all_electron_a_in_HSE06_MHz": -177, "VASP's_error_percent": {"HSE06": 0, "r²SCAN": -6, "PBEsol": 0}}, "VASP's_error_in_b_in_HSE06_percent": 1}}, "⁶⁹Ga": {"I": "3/2", "γ/2π_MHz/T": 10.248, "Q_barn": 0.171, "natural_abundance_percent": 60.108, "tests_on_radicals": {"with s-like spin": {"all_electron_a_in_HSE06_MHz": 1783, "VASP's_error_percent": {"HSE06": -1, "r²SCAN": -3, "PBEsol": 0}}, "with pure p spin": {"all_electron_a_in_HSE06_MHz": -310, "VASP's_error_percent": {"HSE06": 22, "r²SCAN": 31, "PBEsol": 5}}, "VASP's_error_in_b_in_HSE06_percent": -2}}, "¹⁴N": {"I": "1", "γ/2π_MHz/T": 3.078, "Q_barn": 0.02044, "natural_abundance_percent": 99.632, "tests_on_radicals": {"with s-like spin": {"all_electron_a_in_HSE06_MHz": 127, "VASP's_error_percent": {"HSE06": 2, "r²SCAN": 13, "PBEsol": 5}}, "with pure p spin": {"all_electron_a_in_HSE06_MHz": 26.2, "VASP's_error_percent": {"HSE06": 6, "r²SCAN": 67, "PBEsol": 22}}, "VASP's_error_in_b_in_HSE06_percent": 3}}}, "about_the_shells": "No symmetry was imposed on the runs. The approximate point group has those of the crystal's operations that keep the nearby atoms within 0.07 Å (0.2 Å in a flexible network, if its bonds match), and the main spins and their couplings within 15%, in HSE06 or on a mesh if one was run. Spins and tensors are averaged over it, since the supercell and its k-point often have less symmetry than the defect. Where they split like nuclei by more than that, the group found is too low. A shell is the nuclei of one element that lie about as far from the defect's middle and whose principal values match within about 5% of the largest, by symmetry or by chance. Its values are their mean, and its place, neighbours and axis are those of one of them. Only the defect's own atoms, those with the most spin and the most strongly coupled are given, and none that lies nearly as close to the defect's image in the next cell. The values are for one frozen structure, whose spin can be gathered on fewer atoms than ESR finds. A real centre that hops or tunnels between like distortions shows their average, and one on another of the host's sites may differ.", "approximate_point_group": "C1", "shells": [{"nucleus": "¹⁹F", "count": 1, "role": "the defect's own", "place_Å": "0.86 -0.19 -0.47", "from_the_nearest_atom_with_the_most_spin_Å": 2.69, "neighbours": "1 Mg at 1.99 Å and 2 Ga at 2.02 to 2.03 Å", "spin_on_each_atom": {"HSE06": 0.128, "DD-PBE0": 0.126, "r²SCAN": 0.121, "PBEsol": 0.118, "PBEsol on the mesh": 0.118}, "spin_in_its_sphere_in_HSE06": {"s": 0.012, "p": 0.034}, "isotropic_a_MHz": {"HSE06": 1210, "DD-PBE0": 1199, "r²SCAN": 1131, "PBEsol": 1138, "PBEsol on the mesh": 1151}, "core's_part_of_a_in_HSE06_MHz": -36.4, "axial_b_MHz": {"HSE06": 92.4, "DD-PBE0": 91.4, "r²SCAN": 94.1, "PBEsol": 84.0, "PBEsol on the mesh": 82.9}, "principal_values_in_HSE06_MHz": [1395, 1120, 1115], "axis_of_b_in_HSE06": "-0.09 0.91 -0.40"}, {"nucleus": "²⁵Mg", "count": 1, "role": "the defect's own", "place_Å": "-0.86 0.19 0.47", "from_the_nearest_atom_with_the_most_spin_Å": 3.32, "neighbours": "1 F at 1.99 Å and 3 N at 2.01 to 2.02 Å", "spin_on_each_atom": {"HSE06": 0.03, "DD-PBE0": 0.03, "r²SCAN": 0.025, "PBEsol": 0.028, "PBEsol on the mesh": 0.028}, "spin_in_its_sphere_in_HSE06": {"s": 0.001, "p": 0.002}, "isotropic_a_MHz": {"HSE06": -1.86, "DD-PBE0": -1.9, "r²SCAN": -1.17, "PBEsol": -2.25, "PBEsol on the mesh": -2.4}, "axial_b_MHz": {"HSE06": -0.56, "DD-PBE0": -0.55, "r²SCAN": -0.49, "PBEsol": -0.52, "PBEsol on the mesh": -0.51}, "principal_values_in_HSE06_MHz": [-2.97, -1.32, -1.28], "axis_of_b_in_HSE06": "-0.65 0.75 0.08", "quadrupole_coupling_eQVzz/h_MHz": {"HSE06": 15.7, "DD-PBE0": 15.5, "r²SCAN": 15.8, "PBEsol": 15.0, "PBEsol on the mesh": 15.0}, "η_in_HSE06": 0.18}, {"nucleus": "⁶⁹Ga", "count": 1, "role": "the one with the most spin in HSE06", "place_Å": "0.79 -2.69 0.53", "neighbours": "3 N at 1.95 to 1.96 Å", "spin_on_each_atom": {"HSE06": 0.396, "DD-PBE0": 0.384, "r²SCAN": 0.39, "PBEsol": 0.334, "PBEsol on the mesh": 0.334}, "spin_in_its_sphere_in_HSE06": {"s": 0.106, "p": 0.145, "d": 0.004}, "isotropic_a_MHz": {"HSE06": 2061, "DD-PBE0": 2005, "r²SCAN": 2120, "PBEsol": 1761, "PBEsol on the mesh": 1749}, "axial_b_MHz": {"HSE06": 91.9, "DD-PBE0": 89.5, "r²SCAN": 91.8, "PBEsol": 77.6, "PBEsol on the mesh": 77.9}, "principal_values_in_HSE06_MHz": [2245, 1969, 1969], "axis_of_b_in_HSE06": "0.00 0.96 -0.29", "quadrupole_coupling_eQVzz/h_MHz": {"HSE06": 24.0, "DD-PBE0": 25.6, "r²SCAN": 23.3, "PBEsol": 32.0, "PBEsol on the mesh": 31.8}, "η_in_HSE06": 0.09}, {"nucleus": "⁶⁹Ga", "count": 1, "place_Å": "-0.81 -5.39 0.47", "from_the_nearest_atom_with_the_most_spin_Å": 3.14, "neighbours": "4 N at 1.94 to 1.95 Å", "spin_on_each_atom": {"HSE06": 0.01, "DD-PBE0": 0.01, "r²SCAN": 0.01, "PBEsol": 0.011, "PBEsol on the mesh": 0.011}, "spin_in_its_sphere_in_HSE06": {"s": 0.004, "p": 0.004, "d": 0.002}, "isotropic_a_MHz": {"HSE06": 71.7, "DD-PBE0": 74.9, "r²SCAN": 81.8, "PBEsol": 84.4, "PBEsol on the mesh": 88.6}, "axial_b_MHz": {"HSE06": 3.34, "DD-PBE0": 3.36, "r²SCAN": 3.5, "PBEsol": 3.18, "PBEsol on the mesh": 3.14}, "principal_values_in_HSE06_MHz": [78.3, 68.6, 68.1], "axis_of_b_in_HSE06": "-0.33 0.82 -0.46", "quadrupole_coupling_eQVzz/h_MHz": {"HSE06": 2.49, "DD-PBE0": 2.42, "r²SCAN": 2.44, "PBEsol": 2.12, "PBEsol on the mesh": 2.07}, "η_in_HSE06": 0.59}, {"nucleus": "⁶⁹Ga", "count": 1, "place_Å": "2.40 -5.40 0.47", "from_the_nearest_atom_with_the_most_spin_Å": 3.15, "neighbours": "4 N at 1.94 to 1.95 Å", "spin_on_each_atom": {"HSE06": 0.009, "DD-PBE0": 0.01, "r²SCAN": 0.01, "PBEsol": 0.01, "PBEsol on the mesh": 0.01}, "spin_in_its_sphere_in_HSE06": {"s": 0.004, "p": 0.004, "d": 0.002}, "isotropic_a_MHz": {"HSE06": 69.9, "DD-PBE0": 73.1, "r²SCAN": 79.6, "PBEsol": 83.5, "PBEsol on the mesh": 84.6}, "axial_b_MHz": {"HSE06": 3.17, "DD-PBE0": 3.18, "r²SCAN": 3.32, "PBEsol": 3.01, "PBEsol on the mesh": 3.0}, "principal_values_in_HSE06_MHz": [76.2, 67.0, 66.4], "axis_of_b_in_HSE06": "0.31 0.83 -0.46", "quadrupole_coupling_eQVzz/h_MHz": {"HSE06": -3.46, "DD-PBE0": -3.49, "r²SCAN": -3.51, "PBEsol": -3.64, "PBEsol on the mesh": -3.67}, "η_in_HSE06": 0.44}, {"nucleus": "¹⁴N", "count": 1, "place_Å": "0.80 -2.66 2.48", "from_the_nearest_atom_with_the_most_spin_Å": 1.95, "neighbours": "4 Ga at 1.93 to 1.95 Å", "spin_on_each_atom": {"HSE06": 0.079, "DD-PBE0": 0.079, "r²SCAN": 0.08, "PBEsol": 0.074, "PBEsol on the mesh": 0.074}, "spin_in_its_sphere_in_HSE06": {"s": 0.011, "p": 0.046}, "isotropic_a_MHz": {"HSE06": 33.9, "DD-PBE0": 33.5, "r²SCAN": 36.1, "PBEsol": 31.1, "PBEsol on the mesh": 30.8}, "core's_part_of_a_in_HSE06_MHz": -2.96, "axial_b_MHz": {"HSE06": 3.54, "DD-PBE0": 3.53, "r²SCAN": 3.67, "PBEsol": 3.16, "PBEsol on the mesh": 3.23}, "principal_values_in_HSE06_MHz": [40.9, 30.5, 30.2], "axis_of_b_in_HSE06": "0.00 -0.48 0.88", "quadrupole_coupling_eQVzz/h_MHz": {"HSE06": -0.09, "DD-PBE0": -0.1, "r²SCAN": -0.11, "PBEsol": -0.16, "PBEsol on the mesh": -0.14}}, {"nucleus": "¹⁴N", "count": 1, "place_Å": "-0.81 -3.56 -0.17", "from_the_nearest_atom_with_the_most_spin_Å": 1.95, "neighbours": "4 Ga at 1.94 to 1.95 Å", "spin_on_each_atom": {"HSE06": 0.065, "DD-PBE0": 0.065, "r²SCAN": 0.066, "PBEsol": 0.063, "PBEsol on the mesh": 0.062}, "spin_in_its_sphere_in_HSE06": {"s": 0.009, "p": 0.037}, "isotropic_a_MHz": {"HSE06": 26.9, "DD-PBE0": 26.7, "r²SCAN": 29.0, "PBEsol": 25.2, "PBEsol on the mesh": 25.5}, "core's_part_of_a_in_HSE06_MHz": -2.4, "axial_b_MHz": {"HSE06": 2.9, "DD-PBE0": 2.92, "r²SCAN": 3.02, "PBEsol": 2.69, "PBEsol on the mesh": 2.65}, "principal_values_in_HSE06_MHz": [32.7, 24.0, 23.9], "axis_of_b_in_HSE06": "0.55 0.83 0.13", "quadrupole_coupling_eQVzz/h_MHz": {"HSE06": -0.2, "DD-PBE0": -0.21, "r²SCAN": -0.21, "PBEsol": -0.24, "PBEsol on the mesh": -0.24}, "η_in_HSE06": 0.18}, {"nucleus": "¹⁴N", "count": 1, "place_Å": "2.40 -3.56 -0.17", "from_the_nearest_atom_with_the_most_spin_Å": 1.96, "neighbours": "4 Ga at 1.94 to 1.96 Å", "spin_on_each_atom": {"HSE06": 0.064, "DD-PBE0": 0.064, "r²SCAN": 0.065, "PBEsol": 0.062, "PBEsol on the mesh": 0.061}, "spin_in_its_sphere_in_HSE06": {"s": 0.009, "p": 0.037}, "isotropic_a_MHz": {"HSE06": 26.4, "DD-PBE0": 26.2, "r²SCAN": 28.4, "PBEsol": 25.1, "PBEsol on the mesh": 24.7}, "core's_part_of_a_in_HSE06_MHz": -2.37, "axial_b_MHz": {"HSE06": 2.86, "DD-PBE0": 2.88, "r²SCAN": 3.0, "PBEsol": 2.71, "PBEsol on the mesh": 2.62}, "principal_values_in_HSE06_MHz": [32.1, 23.6, 23.5], "axis_of_b_in_HSE06": "-0.55 0.82 0.14", "quadrupole_coupling_eQVzz/h_MHz": {"HSE06": -0.08, "DD-PBE0": -0.09, "r²SCAN": -0.09, "PBEsol": -0.12, "PBEsol on the mesh": -0.12}}], "agreement_between_methods": {"about": "Each is against HSE06. The overlap is 1 − Σ|s − s′|/Σ(|s| + |s′|) over all atoms, and is 1 where their spins are the same. The counts and the mean are over the shells above that have a principal value of 5 MHz or more in HSE06, and the mean is of the changes' sizes, in the principal value whose axis lies nearest to that of HSE06's largest.", "DD-PBE0": {"overlap_of_the_atoms'_spins": 0.98, "shells_with_the_same_sign_of_a": "7 of 7", "same_strongest_shell": true, "mean_change_in_the_largest_principal_value_percent": 2}, "r²SCAN": {"overlap_of_the_atoms'_spins": 0.97, "shells_with_the_same_sign_of_a": "7 of 7", "same_strongest_shell": true, "mean_change_in_the_largest_principal_value_percent": 8}, "PBEsol": {"overlap_of_the_atoms'_spins": 0.92, "shells_with_the_same_sign_of_a": "7 of 7", "same_strongest_shell": true, "mean_change_in_the_largest_principal_value_percent": 11}}, "host_crystal": {"space_group": "P6_3mc", "primitive_cell_Å": ["3.1839 0.0000 0.0000", "-1.5920 2.7574 0.0000", "0.0000 0.0000 5.1846"], "supercell_matrix": [[3, -1, 1], [-2, -3, 2], [1, -2, -2]], "nearest_image_Å": 12.6}, "run_times": ["a rough start in PBEsol or PBEsol+U, an HSE06 relaxation, and the couplings in HSE06 and then in the three other methods, and in PBEsol on a mesh, in VASP (156 atoms): 7,452 s on 32 vCPUs (AMD EPYC)."]}